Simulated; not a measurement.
{"formula": "AgHg6F12", "space_group": "R-3", "property": "orbital make-up of the electronic states", "method": {"name": "r²SCAN, with Löwdin's projections of the states", "program": "our DFT code", "known_error": "In our tests on 61 crystals, our DFT code and VASP agreed within 0.05 eV on a centre and 1 point on a share nine times in ten, but another choice of orbitals often changes a share by 10 to 60% of itself, and typically moves a centre by 0.1 eV, or by 0.3 for an early metal's d and 0.7 for a metal's p."}, "notes": ["Our DFT code projects the states on free atoms' orbitals, made orthogonal by Löwdin's method, and our own script averages over energy, so counts and shares are approximate.", "A shell's centre is the mean energy of the middle 80% of its filled states, over all its element's atoms, and its marks are the means around their 10% and 90% points. Its count includes its share of the bonds, so a formally empty shell has one too.", "What a shell has below the lowest energy that is counted, as in the 2s bands of N, O and F, is left out, so its count can be short.", "Energies are from the Fermi level, and states are counted down to −12 eV, or −17 for Hg 5d. A shell may have gaps between its marks, so its centre is a mean and needn't be a level. Weight in a distant band can pull a mark far out, and the centre too.", "Densities of states are of both spins, and are converged to about 5%, except beside narrow peaks and in dips. Those at the Fermi level are averaged over about 0.1 eV, so beside a steep edge they take in its tail.", "These states are calculated without spin–orbit coupling, which would split Hg 5d."], "caution": "Some of these results are doubtful; see the notes after them.", "values": {"filled_shells": {"Ag 4d": {"electrons_per_atom": 9.9, "centre_eV": -1.67, "lower_mark_eV": -3.4, "upper_mark_eV": -1.0}, "Hg 5d": {"electrons_per_atom": 9.9, "centre_eV": -6.17, "lower_mark_eV": -7.5, "upper_mark_eV": -3.7}, "F 2p": {"electrons_per_atom": 5.7, "centre_eV": -5.06, "lower_mark_eV": -7.3, "upper_mark_eV": -3.2}}, "states_at_the_fermi_level_per_eV_per_atom": 0.074, "mean_states_per_eV_per_atom_in_ranges_from_the_fermi_level": {"−1.5 to 0 eV": 0.18, "−0.3 to 0 eV": 0.066, "0 to 0.3 eV": 0.075, "0 to 1.5 eV": 0.11}, "shares_at_the_fermi_level_percent": {"F 2p": 21, "Ag 4d": 1, "Hg 5d": 1, "the rest": 78}, "states_at_the_fermi_level_per_eV_per_atom_of_its_element": {"Ag 4d": 0.013, "Hg 5d": 0.001, "F 2p": 0.025}}, "structure": {"cell": {"a": 10.554, "c": 9.379}, "sites": [["Ag", "3a", 0, 0, 0], ["Hg", "18f", 0.0504, 0.2574, 0.653], ["F", "18f", 0.0391, 0.2169, 0.3949], ["F", "18f", 0.0405, 0.225, 0.8948]], "relaxed_in": "r²SCAN", "starting_structure": "a calculated one from the Alexandria database"}, "ground_state": {"method": "r²SCAN", "program": "our DFT code", "energy_above_hull_meV_per_atom": 49, "magnetic_order": "none"}, "notes_on_the_results": {"notes": ["Within 1.5 eV of the Fermi level the density of states, per eV and atom and averaged over about 0.1 eV, is highest (1.13) at −1.05 eV. It stays above half of that from −1.13 to −0.93 eV. Unaveraged, it is under 0.002, as in a gap or a very light band, from about −1.77 to −1.47 eV.", "The rest of the states lies in shells that aren't named, such as most elements' outer s, or in no orbital, as between the atoms. At the Fermi level it is so large that the named shells are a poor description. Most metals' empty p shells aren't projected on, so their neighbours' counts and shares take in part of that weight."]}, "run_times": {"this_property": ["Our DFT code, r²SCAN single point with density of states (19 atoms, 6×6×6 k-mesh, 10×10×10 k-mesh for the density of states): 89 s on 16 vCPUs (Intel Xeon)."]}}